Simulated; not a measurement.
{"formula": "NaLiBa2Cl6", "space_group": "P2_1/c", "property": "relaxed structure and formation energy", "method": {"name": "r²SCAN+rVV10", "program": "dft"}, "notes": ["A learned potential took the relaxation's first steps, and DFT finished it. No distortion of lower symmetry was looked for, except any that an order of spins or orbitals brings, so the crystal may be unstable against one.", "The hull is built from a list of measured and predicted phases of these elements, in the same method. Most of those were relaxed by a learned potential and then loosely by DFT, which in a few left the potential's cell as it was.", "A label such as Cl1 counts that element's sites, in the structure's order.", "The formation energy is relative to bcc Na, bcc Li, bcc Ba and Cl₂ molecules.", "Our list of phases has no other structure of this formula, so none was compared.", "The gap of a halide in r²SCAN+rVV10 is typically 25 to 35% too narrow, by our tests."], "structure": {"cell": {"a": 6.729, "b": 7.693, "c": 11.922, "beta": 124.36}, "sites": [["Na", "2a", 0, 0, 0], ["Li", "2d", 0.5, 0, 0.5], ["Ba", "4e", 0.2839, 0.0982, 0.75], ["Cl", "4e", 0.1665, 0.0187, 0.2607], ["Cl", "4e", 0.2304, 0.6818, 0.0481], ["Cl", "4e", 0.3805, 0.1926, 0.0507]], "relaxed_in": "r²SCAN+rVV10", "before_relaxation": {"source": "a calculated one from the Alexandria database", "space_group": "P2_1/c", "cell": {"a": 6.928, "b": 7.854, "c": 12.145, "beta": 124.77}, "sites": [["Na", "2a", 0, 0, 0], ["Li", "2d", 0.5, 0, 0.5], ["Ba", "4e", 0.2795, 0.0981, 0.7497], ["Cl", "4e", 0.1591, 0.0261, 0.2619], ["Cl", "4e", 0.2382, 0.6798, 0.0509], ["Cl", "4e", 0.382, 0.1903, 0.0552]]}}, "values": {"formation_energy_eV_per_atom": -2.652, "energy_above_hull_meV_per_atom": 20, "cohesive_energy_eV_per_atom": 4.16, "band_gap_eV": 6.35, "gap_is_direct": false, "least_direct_gap_eV": 6.39, "density_g_per_cm3": 3.37, "volume_Å3_per_atom": 25.47, "magnetic_order": "none", "dimensions_of_bonding": 3, "is_polar": false, "nearest_neighbours_Å": {"Li–Cl": 2.44, "Na–Cl": 2.65, "Ba–Cl": 3.07}, "neighbours": {"Na": "6 Cl (2 at 2.65, 2 at 2.71 and 2 at 2.78 Å) [NaCl₆ octahedron, angles 85 to 95°]", "Li": "6 Cl (2 at 2.44, 2 at 2.60 and 2 at 2.68 Å) [LiCl₆ octahedron, angles 85 to 95°]", "Ba": "8 Cl at 3.07 to 3.34 Å [1 more Cl at 3.88 Å]", "Cl1": "1 Li at 2.44 Å, 1 Na at 2.65 Å and 2 Ba at 3.07 and 3.09 Å", "Cl2": "1 Li at 2.60 Å, 1 Na at 2.78 Å and 3 Ba (1 at 3.10, 1 at 3.23 and 1 at 3.34 Å)", "Cl3": "1 Li at 2.68 Å, 1 Na at 2.71 Å and 3 Ba (1 at 3.11, 1 at 3.23 and 1 at 3.34 Å)"}, "shortest_distances_of_other_pairs_Å": {"Li–Ba": 3.96, "Na–Ba": 3.96}, "lowest_mixture_of_other_formulas": [{"formula": "BaCl2", "space_group": "Pnma", "share_of_atoms": 0.6, "formation_energy_eV_per_atom": -3.03, "structure_is_from": "the Materials Project"}, {"formula": "LiCl", "space_group": "Fm-3m", "share_of_atoms": 0.2, "formation_energy_eV_per_atom": -2.126, "structure_is_from": "the Materials Project"}, {"formula": "NaCl", "space_group": "Fm-3m", "share_of_atoms": 0.2, "formation_energy_eV_per_atom": -2.147, "structure_is_from": "the Materials Project"}], "energy_above_that_mixture_meV_per_atom": 20}, "notes_on_the_results": {"notes": ["Through its 6 Cl, Na shares faces with 2 Ba, edges with 4 Ba, and corners with 6 Li and 2 Ba. Through its 6 Cl, Li shares faces with 2 Ba, edges with 4 Ba, and corners with 6 Na and 2 Ba. Through its 8 Cl, Ba shares faces with 1 Na and 1 Li, edges with 2 Na, 2 Li and 4 Ba, and corners with 1 Na, 1 Li and 6 Ba.", "No moments survive from a start with parallel spins.", "The band gap is indirect, from Γ to a point near k = (0.33, 0, −0.42). The least direct gap lies at Γ. Here k is in the reciprocal axes of the conventional cell."], "on_the_method": {"known_error": "On compounds with a large volume per atom in our tests, it missed measured formation enthalpies by 0.06 eV per atom and volumes by 1.7% on average. Its competing phases and elements may have used any of our builds. Put on one zero, their energies agreed within 0.13 meV per atom in nine of ten, but about one magnetic run in fifty ended in another state."}}, "run_times": {"relaxation_and_ground_state": ["The learned potential PET-MAD, first guess at the structure, which DFT may not use (20 atoms): 15 s on 4 vCPUs (AMD EPYC).", "r²SCAN+rVV10 single point, 2 runs (20 atoms): 6 s (72 k-points) and 13 s (24 k-points, spin-polarised) on 16 vCPUs.", "r²SCAN+rVV10 relaxation (20 atoms, 24 k-points, 5 steps): 14 s on 16 vCPUs (Intel Xeon).", "r²SCAN+rVV10 single point with band energies, 2 runs (20 atoms, 24 k-points): 12 s (bands at 16 k-points) and 21 s (bands at 70 k-points) on 16 vCPUs (Intel Xeon).", "Together these used 19 vCPU-minutes."]}}